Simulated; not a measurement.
{"formula": "Ba3InGa", "space_group": "Cmcm", "property": "orbital make-up of the electronic states", "method": {"name": "r²SCAN+rVV10, with Löwdin's projections of the states", "program": "our DFT code", "known_error": "In our tests on 61 crystals, our DFT code and VASP agreed within 0.05 eV on a centre and 1 point on a share nine times in ten, but another choice of orbitals often changes a share by 10 to 60% of itself, and typically moves a centre by 0.1 eV, or by 0.3 for an early metal's d and 0.7 for a metal's p."}, "notes": ["Our DFT code projects the states on free atoms' orbitals, made orthogonal by Löwdin's method, and our own script averages over energy, so counts and shares are approximate."], "caution": "The crystal's structure or ground state is in some doubt; see the notes after the results.", "values": {"filled_shells": null, "shares_at_the_fermi_level_percent": null}, "structure": {"cell": {"a": 5.928, "b": 23.748, "c": 5.909}, "sites": [["Ba", "4c", 0, 0.0811, 0.25], ["Ba", "4c", 0, 0.2501, 0.25], ["Ba", "4c", 0, 0.4192, 0.25], ["In", "4c", 0, 0.6634, 0.25], ["Ga", "4c", 0, 0.8377, 0.25]], "relaxed_in": "r²SCAN+rVV10", "starting_structure": "a calculated one from the Alexandria database"}, "ground_state": {"method": "r²SCAN+rVV10", "program": "our DFT code", "energy_above_hull_meV_per_atom": 78, "magnetic_order": "antiferromagnetic"}, "notes_on_the_results": {"notes": ["A run for this analysis departs from the ground state's: a moment differs by 0.35 μB. So one of the two isn't converged, or they are in different states. For that reason its figures, which follow, don't count as the crystal's values. Filled states per atom, of the shells that this analysis covers, with their centre, and in brackets their mean energies around the 10% and the 90% mark: Ba 5p, 6.0 electrons at −14.26 eV (−14.66 to −13.83); In 5s, 1.7 electrons at −5.10 eV (−5.63 to −3.82); In 5p, 2.8 electrons at −1.07 eV (−5.03 to −0.28); Ga 4s, 1.7 electrons at −5.61 eV (−6.08 to −3.97); Ga 4p, 2.7 electrons at −1.04 eV (−4.25 to −0.27). Energies are from the Fermi level, and states are counted down to −17 eV. A shell may have gaps between its marks, and a little weight in a distant band can pull either one far out.", "A run for this analysis departs from the ground state's: a moment differs by 0.35 μB. So one of the two isn't converged, or they are in different states. For that reason its figures, which follow, don't count as the crystal's values. States at the Fermi level, per eV and per atom of each element: Ba 5d 0.342, In 5s 0.028, In 5p 0.359, Ga 4s 0.036 and Ga 4p 0.376. So the states there are 49% Ba 5d, 1% In 5s, 17% In 5p, 2% Ga 4s, 18% Ga 4p and 13% in other orbitals. The d shell of Ba is wide enough to take in part of its neighbours' states, so its share can be too high. All the states, of both spins, per eV and atom: 0.418 at the Fermi level. Below it they average 0.701 over 0.3 eV and 0.898 over 1.5 eV, and above it 1.005 and 1.069. Averaged over about 0.1 eV, the curve that gives those means has 0.837 at its own Fermi level, so the figures at the Fermi level depend much on how the states are smeared and sampled. Within 1.5 eV of the Fermi level, and averaged over about 0.1 eV, that density is highest (1.43) at +1.40 eV. It is lowest (0.60) at −0.45 eV.", "The remaining notes are on the crystal's structure and ground state.", "DFT often gives a metal weak moments that the real one lacks, so this one's may not be real."]}, "run_times": {"this_property": ["Our DFT code, r²SCAN+rVV10 single point with density of states, 8 runs (20 atoms, 363-point k-mesh for the density of states, spin-polarised): from 5.6 min to 8.1 min (both of those: 108 k-points) on 16 vCPUs (AMD EPYC), summing to 54 min.", "Of these, the runs added for the analysis of the shells (methods run: r²SCAN+rVV10) used 7.0 vCPU-hours.", "Of these, the runs added for the analysis of the Fermi level (methods run: r²SCAN+rVV10) used 7.3 vCPU-hours.", "A calculation may also rest on runs that weren't added for it."]}}